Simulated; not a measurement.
{"formula": "YBi", "space_group": "Fm-3m", "property": "Seebeck coefficient against doping and temperature", "of": {"carriers": "electrons"}, "method": {"name": "Boltzmann equation at a constant relaxation time, on HSE06's bands with spin–orbit coupling, as our own script fitted them to its levels and r²SCAN's", "program": "The DFT code and BoltzTraP2 26.3.1", "known_error": "In our tests on five undoped semimetals at 300 K, it had the wrong sign in two, and missed the measured coefficients by 8 to 79 μV/K, while it gave another, Fe₂VAl, a false gap of about 1 eV. In later tests with the DFT code on ScAs and WSi₂, whose bands overlap by over 1 eV, it had the right signs, and missed their small coefficients by up to 7 μV/K. Our only test on a doped crystal whose bands overlap by over 0.1 eV in r²SCAN was Cu₃SbSe₄, which is really a semiconductor, and there it missed measured coefficients by up to 370 μV/K."}, "notes": ["Each mass is that of one parabolic band with as many electrons and the same conductivity or Seebeck coefficient. Those are of the electrons alone, and count the undoped crystal's own among them.", "While one sign of carrier conducts, the coefficient depends on how the relaxation time changes with energy, and not on its length. The second set of values has scattering in proportion to the density of states, which in doped crystals missed measurements by more, nearly always falling short, and sometimes had the wrong sign. Among undoped semimetals it had the measured sign in CoSi, NbP, NbAs, TaAs and ScAs, but on r²SCAN's bands not in Fe₂VAl.", "Doping only moves the Fermi level in the static crystal's bands, which is crude at 10²¹ per cm³. Phonon drag and polarons are left out, and whether the crystal can be so doped or so heated isn't calculated."], "caution": "Some of these results are doubtful; see the notes after them.", "structure": {"cell": {"a": 6.293}, "sites": [["Y", "4a", 0, 0, 0], ["Bi", "4b", 0.5, 0.5, 0.5]], "relaxed_in": "r²SCAN+rVV10", "starting_structure": "a calculated one from the Materials Project"}, "values": {"net_doping_per_cm3": [1e+18, 1e+19, 1e+20, 1e+21], "seebeck_coefficient_microvolt_per_K": {"300 K": [-7, -7, -7, -8], "600 K": [-13, -13, -13, -16], "900 K": [-19, -19, -19, -23]}, "seebeck_coefficient_with_scattering_by_density_of_states_microvolt_per_K": {"300 K": [-1, -1, 0, 0], "600 K": [-2, -2, -1, 0], "900 K": [-3, -3, -3, -1]}, "conductivity_over_relaxation_time_1e18_per_ohm_m_s": {"300 K": [140, 140, 140, 170], "600 K": [140, 140, 140, 170], "900 K": [140, 140, 140, 170]}, "undoped_seebeck_coefficient_microvolt_per_K": {"300 K": -7, "600 K": -13, "900 K": -19}, "undoped_seebeck_coefficient_with_scattering_by_density_of_states_microvolt_per_K": {"300 K": -1, "600 K": -2, "900 K": -3}, "undoped_conductivity_over_relaxation_time_1e18_per_ohm_m_s": {"300 K": 140, "600 K": 140, "900 K": 140}, "undoped_carriers_of_each_sign_per_cm3": {"300 K": 5.9e+20, "600 K": 6.1e+20, "900 K": 6.3e+20}, "fermi_level_above_the_conduction_band_bottom_eV": {"300 K": [0.48, 0.48, 0.5, 0.7], "600 K": [0.48, 0.48, 0.5, 0.7], "900 K": [0.47, 0.48, 0.5, 0.69]}, "conductivity_mass_in_electron_masses": {"300 K": [0.23, 0.24, 0.24, 0.3], "600 K": [0.24, 0.24, 0.25, 0.3], "900 K": [0.25, 0.25, 0.25, 0.31]}, "seebeck_mass_in_electron_masses": {"300 K": [0.52, 0.52, 0.53, 0.63], "600 K": [0.53, 0.53, 0.54, 0.63], "900 K": [0.54, 0.54, 0.55, 0.64]}, "highest_power_factor_over_relaxation_time_1e10_W_per_m_K2_s": {"300 K": 1.1, "600 K": 4.2, "900 K": 9.4}, "doping_at_that_power_factor_per_cm3": {"300 K": 1e+21, "600 K": 1e+21, "900 K": 1e+21}, "seebeck_coefficient_at_that_power_factor_microvolt_per_K": {"300 K": -8, "600 K": -16, "900 K": -23}, "overlap_of_these_bands_eV": 1.65}, "ground_state": {"method": "r²SCAN+rVV10", "program": "dft", "energy_above_hull_meV_per_atom": 0, "magnetic_order": "none"}, "notes_on_the_results": {"notes": ["The bands are r²SCAN's, corrected by a fit to HSE06's own levels at 58 k-points. Near the edges the fit misses a point that is left out of it by about 4 meV, on average.", "The bands have an overlap of 1.65 eV, against an overlap of 1.42 eV in r²SCAN with spin–orbit coupling. A narrow gap or an overlap can change much with the method, and these results with it.", "Within 0.3 eV of their bottom, the conduction bands have minima at X (3 valleys). Valleys with a barrier of under 15 meV between them count as one.", "BoltzTraP2 interpolated the bands from 636 k-points that symmetry leaves distinct, and misses further points in and around the overlap by about 1 meV.", "If the real crystal has a gap, even HSE06 may leave it too narrow or closed, since the structure was relaxed without one, which can move the bonds that set it.", "The undoped crystal's own electrons and holes change the coefficient by 10 μV/K or more up to 10²⁰ per cm³ at 300 K, up to 10²¹ at 600 K and up to 10²¹ at 900 K, and the second set's often at heavier doping and lower temperature too. Those values hang on the overlap, and on giving electrons and holes the same relaxation time.", "The undoped values hang on the overlap, and the coefficient above all on the assumption that electrons and holes have the same relaxation time.", "The highest power factor is sought among the dopings of 10¹⁷ to 10²¹ per cm³ that give the coefficient the carriers' own sign, and leave the Fermi level within 0.5 eV of the overlap. At 300, 600 and 900 K it is still rising at one of those limits. At 300, 600 and 900 K its coefficient is under 100 μV/K in size, so the carriers' own conduction of heat would leave a poor thermoelectric.", "The remaining notes are on the crystal's structure and ground state.", "Spin–orbit coupling takes the ground state's density of states at the Fermi level from 0.11 to 0.15 per eV per atom."]}, "run_times": {"this_property": ["r²SCAN single point, 2 runs (2 atoms): 4 s (5×5×5 k-mesh) and 6 s (15×15×15 k-mesh) on 4 vCPUs (AMD EPYC).", "r²SCAN single point with band energies (2 atoms, 9×9×9 k-mesh, bands at 132 k-points): 5 s on 4 vCPUs (AMD EPYC).", "r²SCAN+SOC single point with band energies, 7 runs (2 atoms, 9×9×9 k-mesh): from 7 s (bands at 12 k-points) to 22 s (bands at 246 k-points) on 4 vCPUs (AMD EPYC), summing to 92 s.", "Gaussian-process model of a hybrid's correction to the bands, 3 runs: 2 s each on 4 vCPUs (AMD EPYC), summing to 6 s.", "HSE06+SOC single point with band energies, 2 runs (2 atoms, 5×5×5 k-mesh, light settings): 1.8 min (bands at 20 k-points) and 2.9 min (bands at 28 k-points) on 16 vCPUs (AMD EPYC).", "BoltzTraP2, band interpolation and Boltzmann transport (2 atoms, 8 bands, 636 irreducible k-points): 37 s on 4 vCPUs (AMD EPYC).", "BoltzTraP2, band interpolation and search for valleys (2 atoms, 8 bands, 636 irreducible k-points): 40 s on 4 vCPUs (AMD EPYC).", "Together these used 88 vCPU-minutes."]}}